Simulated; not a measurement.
{"formula": "Ni4PdAu", "space_group": "F-43m", "property": "optical response and colour of a metal", "method": {"name": "r²SCAN", "program": "dft", "known_error": "In our tests on 21 metals, its reflectance near 633 nm missed the measured one by 4 percentage points in the median, but by 19 to 28 in copper, TiN and AuAl₂, and in an earlier test by 38 in VN."}, "notes": ["The spectrum is that of independent particles, without local fields or spin–orbit coupling. The free electrons' damping isn't calculated, but taken as 0.1 eV. The transitions between bands are smeared by 0.1 eV, and their lifetimes, which would smooth peaks and dips, are left out.", "A reflectance is a flat surface's at normal incidence, and the colour is that of its mirror reflection in daylight. They and ε are means over polarisations. The film is free-standing and has that mean ε, and the sunlight is AM1.5G. The sphere is far smaller than the wavelength, and a value for a range is a mean over photon energy.", "These are the figures of the magnetic order that is given, and can change much with that order. The plasma energy and colour can be far off if the moments are false.", "The lowest plasmon is taken as the first energy at which ε₁ rises through zero with an ε₂ under 2, or under 5 if that zero is sharp. The strongest peak of energy loss can lie far higher.", "The remaining notes are on the crystal's structure and ground state.", "r²SCAN can give a metal moments that are too large, or that the real one lacks, and can choose the wrong order."], "structure": {"cell": {"a": 6.675}, "sites": [["Ni", "16e", 0.6253, 0.6253, 0.6253], ["Pd", "4a", 0, 0, 0], ["Au", "4c", 0.25, 0.25, 0.25]], "relaxed_in": "r²SCAN", "starting_structure": "a calculated one from the Alexandria database"}, "values": {"unscreened_plasma_energy_of_free_electrons_eV": 5.01, "lowest_plasmon_eV": 7.81, "interband_onset_eV": null, "reflectance_percent": {"450 nm": 60, "550 nm": 62, "633 nm": 62, "650 nm": 62}, "permittivity_at_633_nm": {"ε1": -7.1, "ε2": 21}, "interband_ε2": {"0.5 eV": 97, "0.75 eV": 46, "1 eV": 38, "1.25 eV": 34, "1.5 eV": 25, "2 eV": 21, "3 eV": 11, "5 eV": 5.3}, "plasmonic_quality_−ε1/ε2_at_633_nm": 0.34, "colour_CIELAB": {"L*": 83, "a*": -2, "b*": 2, "C*": 3}, "sunlight_absorbed_by_an_opaque_piece_percent": 32, "daylight_through_a_10_nm_film_percent": 21, "absorption_of_a_small_sphere_in_water_um2_per_um3": {"400 to 700 nm": 17, "700 to 1350 nm": 4.2}, "mean_interband_ε2_from_800_to_2500_nm": 42}, "ground_state": {"method": "r²SCAN", "program": "dft", "energy_above_hull_meV_per_atom": 126, "magnetic_order": "ferromagnetic"}, "notes_on_the_results": {"notes": ["With the transitions between bands, the lowest plasmon lies at 7.81 eV, where the mean ε₁ rises through zero and ε₂, with the free electrons' part, is 1.9.", "Up to 8 eV, the mean ε₂ of the transitions between bands has a local peak of 4.2 at 6.3 eV. It is already over 1 at 0.3 eV, the lowest energy that is looked at, so no onset is given. A clear window, in which it stays under 1 just above the plasmon, is looked for only where the plasmon lies under 5 eV.", "The absorption of a small sphere of it in water has no strong, clear peak between 0.5 and 5 eV, but rises to 100 μm² per μm³ by 5 eV. The sphere's plasmon needs ε₁ near −3.5 and a small ε₂."]}, "run_times": {"this_property": ["r²SCAN single point with independent-particle optics (6 atoms, 12×12×12 k-mesh, 108 bands, k·p interpolation between the k-points, spin-polarised): 2.6 min on 4 vCPUs (Intel Xeon)."]}}